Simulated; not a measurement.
{"material": "Mo₂C on AlN(10-10)", "family": "contacts to nitride semiconductors", "design": {"semiconductor": "AlN", "face": "(10-10)", "contact": "Mo2C"}, "name": "Mo₂C on AlN(10-10)", "semiconductor": "AlN", "semiconductor_face": "(10-10)", "contact": "Mo2C", "contact_structure": "ζ-Fe₂N type", "contact_space_group": "Pbcn", "spin": "none, so any magnetic order is left out", "terminating_element": null, "segregated_element": null, "method": "Periodic cells of alternating semiconductor and contact, each with two interfaces and its own orientation of the contact, which takes the strain. The learned potential PET-MAD chose each cell's endings and arrangement. Our DFT code then relaxed all but the semiconductor's middle in r²SCAN (PAW, 480 eV). A barrier joins r²SCAN's Fermi level to the bulk's HSE06 band edges through the electrostatic potential in that middle, with spin–orbit coupling in the valence edge. It and the interface energy are means of the cell's two interfaces. The interface energy is against the bulk semiconductor and the strained contact, whose strain energy is the learned potential's, at the chemical potentials given, which are in the middle of any range that is left free, and against the pure element for any added atoms. That with no reservoir has each cell at the potentials that favour it least, of those that the two crystals allow. A relaxation has settled once its forces are under 0.12 eV/Å and the next step promises under 0.03 eV, or once they are under 0.35 eV/Å and two steps have gained under 0.03 eV.", "check_against_measurements": {"summary": "This method failed its comparison with measurements on such contacts. Against published electron barriers of 13 contacts on GaN and AlN, it was 1.16 eV off (root mean square), though studies of n-type and p-type layers differ by more than that among themselves. Within one study, the difference between two contacts was 1.00 eV off, which is worse than the 0.42 eV of predicting none. AlGaN₂, BN, most compounds and interface energies are unchecked. That comparison came before the search was made to favour stoichiometric faces, and a rerun of most of its cases was still worse than predicting none. The calculated gaps of GaN and AlN are 3.15 and 5.61 eV, against a measured 3.43 (Liu et al., MRS Proceedings) and 6.02 (Physical Review B 82, 075208, 2010). So these values are this method's, and aren't known to be a real contact's.", "properties": {}}, "notes": ["every interface is clean and at 0 K; the search lets the outer 3 to 4 Å of each crystal mix, which for a reactive metal can take up most or all of the contact, as that may be only 11 Å thick", "the search is short and can miss the lowest arrangement, and the barriers have no image lowering or band bending", "the k-mesh is shifted to leave out the zone's centre, so states at a band's very edge aren't sampled; a negative barrier means that the Fermi level lies in the band, and its size is rough", "VASP supplied the band edges' small steps from the k-mesh to the true extrema, and the spin–orbit shift", "in choosing the cells, any more or less N than a stoichiometric face has was priced at whichever end of the semiconductor's range of chemical potentials favours it least"], "electron_barrier_eV": 2.71, "hole_barrier_eV": 2.9, "hse06_band_gap_eV": 5.61, "interface_energy_J_per_m2": 2.8, "interface_energy_with_no_reservoir_J_per_m2": 2.9, "values_are": "means over the cells", "cells_without_a_result": 0, "barrier_standard_error_eV": 0.14, "barrier_standard_error_is": "from these cells' scatter", "chemical_potentials_against_the_elements_eV": {"Al": -1.63, "N": -1.63, "Mo": -0.13, "C": -0.26}, "cells": [{"contact_face": "(100)", "contact_strains_percent": [3.1, -5.0], "area_angstrom2": 61.8, "formula": "C24Al72Mo56N72", "electron_barrier_eV": 2.77, "hole_barrier_eV": 2.84, "interface_energy_J_per_m2": 2.79, "k_mesh": [4, 4, 1], "largest_force_eV_per_angstrom": 0.08, "relaxation_settled": true, "thickest_mixed_layer_angstrom": 0.0, "contact_atoms": 80, "contact_atoms_over_3.6_angstrom_from_the_semiconductors": 64, "structure_from_the_learned_potential": {"lattice_angstrom": [[3.106, 4.974, 0.0], [-9.318, 4.974, 0.0], [4.653, -2.478, 41.053]], "species": ["Mo", "Mo", "Mo", "Mo", "Mo", "Mo", "Mo", "Mo", "C", "C", "C", "C", "Mo", "Mo", "Mo", "Mo", "Mo", "Mo", "Mo", "Mo", "Al", "Al", "Al", "Al", "N", "N", "N", "N", "N", "N", "N", "Al", "Al", "Al", "N", "Al", "Al", "Al", "N", "N", "N", "Al", "N", "Al", "N", "N", "N", "N", "Al", "Al", "Al", "Al", "Al", "N", "Al", "N", "Al", "N", "Al", "N", "Al", "N", "Al", "N", "Al", "N", "Al", "N", "Al", "N", "Al", "N", "Al", "N", "Al", "N", "Al", "N", "Al", "N", "Al", "N", "Al", "N", "Al", "N", "Al", "N", "Al", "N", "Al", "N", "Al", "N", "Al", "N", "Al", "N", "Al", "N", "Al", "N", "Al", "N", "Al", "N", "Al", "N", "Al", "N", "Al", "N", "Al", "N", "Al", "N", "Al", "N", "Al", "N", "Al", "N", "Al", "N", "Al", "N", "Al", "N", "Al", "N", "Al", "N", "Al", "Al", "Al", "Al", "N", "N", "N", "N", "N", "Al", "N", "Al", "N", "N", "Al", "Al", "Al", "N", "Al", "Al", "Al", "N", "N", "N", "N", "N", "N", "N", "Al", "Al", "Al", "Al", "Mo", "Mo", "Mo", "Mo", "Mo", "Mo", "Mo", "Mo", "C", "C", "C", "C", "Mo", "Mo", "Mo", "Mo", "Mo", "Mo", "Mo", "Mo", "C", "C", "C", "C", "Mo", "Mo", "Mo", "Mo", "Mo", "Mo", "Mo", "Mo", "C", "C", "C", "C", "Mo", "Mo", "Mo", "Mo", "Mo", "Mo", "Mo", "Mo", "C", "C", "C", "C", "Mo", "Mo", "Mo", "Mo", "Mo", "Mo", "Mo", "Mo", "C", "C", "C", "C"], "cartesian_positions_angstrom": [[0.018, 4.766, -15.804], [-1.516, 7.241, -15.755], [-1.539, 2.305, -15.684], [-6.164, 9.716, -15.71], [-6.23, 4.733, -15.666], [-3.024, 4.74, -15.685], [-7.682, 7.265, -15.658], [-4.651, 7.162, -15.669], [0.0, 1.509, -14.528], [0.019, 6.44, -14.519], [-4.65, 3.895, -14.477], [-4.646, 8.846, -14.431], [1.512, 5.295, -13.599], [-1.582, 5.394, -13.589], [-4.662, 5.7, -13.478], [-7.753, 5.675, -13.403], [-3.092, 8.035, -13.231], [-3.146, 3.091, -13.231], [-6.172, 8.007, -13.208], [-0.008, 3.09, -13.163], [-3.088, 5.006, -11.208], [-6.187, 4.978, -11.197], [3.067, 4.989, -11.195], [0.002, 4.999, -11.187], [-3.114, 3.111, -11.157], [-3.096, 8.083, -11.14], [-6.211, 8.097, -11.132], [-0.02, 3.113, -11.13], [-7.767, 5.594, -10.377], [-4.646, 5.595, -10.341], [-1.547, 5.588, -10.319], [-7.765, 7.48, -10.32], [-4.654, 7.482, -10.32], [-1.552, 7.473, -10.312], [1.54, 5.591, -10.298], [-1.572, 2.502, -10.3], [-7.765, 4.977, -8.517], [-4.654, 4.976, -8.508], [-4.658, 8.061, -8.529], [1.549, 3.077, -8.526], [-4.657, 3.086, -8.522], [-1.554, 4.976, -8.496], [-1.558, 3.085, -8.516], [1.549, 4.971, -8.489], [-6.213, 5.574, -7.644], [0.003, 0.597, -7.635], [-3.108, 5.577, -7.631], [-0.003, 5.572, -7.622], [-6.211, 7.474, -7.621], [-3.106, 7.476, -7.618], [-0.002, 2.497, -7.615], [-3.109, 2.499, -7.61], [-3.106, 4.988, -5.82], [-3.106, 3.091, -5.831], [-0.0, 4.985, -5.816], [-0.0, 3.087, -5.834], [-6.212, 4.988, -5.825], [-3.106, 8.064, -5.836], [0.002, 0.012, -5.821], [-6.212, 8.06, -5.837], [-4.659, 2.501, -4.931], [-1.553, 5.576, -4.931], [-1.553, 2.501, -4.931], [1.553, 5.576, -4.931], [-4.659, 7.475, -4.931], [-4.659, 5.576, -4.931], [1.553, 2.501, -4.931], [-7.765, 5.576, -4.931], [-1.553, 4.988, -3.138], [-1.553, 3.089, -3.138], [1.553, 4.988, -3.138], [1.553, 3.089, -3.138], [-4.659, 4.988, -3.138], [-4.659, 3.089, -3.138], [-7.765, 4.988, -3.138], [-4.659, 8.062, -3.138], [-3.106, 2.501, -2.242], [0.0, 5.576, -2.242], [0.0, 2.501, -2.242], [0.0, 0.602, -2.242], [-3.106, 7.475, -2.242], [-3.106, 5.576, -2.242], [-6.212, 7.475, -2.242], [-6.212, 5.576, -2.242], [0.0, 4.988, -0.448], [0.0, 3.089, -0.448], [0.0, 0.014, -0.448], [-6.212, 8.062, -0.448], [-3.106, 4.988, -0.448], [-3.106, 3.089, -0.448], [-6.212, 4.988, -0.448], [-3.106, 8.062, -0.448], [-1.553, 2.501, 0.448], [1.553, 5.576, 0.448], [1.553, 2.501, 0.448], [-7.765, 5.576, 0.448], [-4.659, 2.501, 0.448], [-1.553, 5.576, 0.448], [-4.659, 7.475, 0.448], [-4.659, 5.576, 0.448], [1.553, 4.988, 2.242], [1.553, 3.089, 2.242], [-7.765, 4.988, 2.242], [-4.659, 8.062, 2.242], [-1.553, 4.988, 2.242], [-1.553, 3.089, 2.242], [-4.659, 4.988, 2.242], [-4.659, 3.089, 2.242], [0.0, 2.501, 3.138], [0.0, 0.602, 3.138], [-6.212, 7.475, 3.138], [-6.212, 5.576, 3.138], [-3.106, 2.501, 3.138], [0.0, 5.576, 3.138], [-3.106, 7.475, 3.138], [-3.106, 5.576, 3.138], [0.0, 0.014, 4.931], [-6.212, 8.062, 4.931], [-6.212, 4.988, 4.931], [-3.106, 8.062, 4.931], [0.0, 4.988, 4.931], [0.0, 3.089, 4.931], [-3.106, 4.988, 4.931], [-3.106, 3.089, 4.931], [1.555, 2.499, 5.821], [-7.765, 5.574, 5.837], [-4.659, 7.476, 5.825], [-4.66, 5.578, 5.835], [-1.553, 2.498, 5.816], [1.553, 5.574, 5.833], [-4.659, 2.502, 5.82], [-1.554, 5.578, 5.83], [-1.554, 4.986, 7.608], [1.552, 4.984, 7.615], [-4.658, 4.991, 7.617], [-7.762, 4.988, 7.621], [-1.553, 3.086, 7.621], [-4.659, 3.092, 7.63], [1.559, 3.084, 7.635], [-4.658, 8.062, 7.644], [-0.004, 5.574, 8.514], [-0.002, 2.486, 8.488], [-3.103, 5.574, 8.521], [-3.104, 2.492, 8.495], [-0.002, 0.592, 8.525], [-6.21, 5.576, 8.53], [-3.099, 7.465, 8.508], [-6.21, 7.466, 8.519], [-0.018, 4.992, 10.298], [-0.01, 3.107, 10.295], [-3.103, 4.989, 10.311], [-6.204, 4.997, 10.321], [-6.208, 9.969, 10.32], [-3.096, 3.103, 10.317], [-3.09, 8.083, 10.341], [-6.211, 8.083, 10.381], [1.535, 5.602, 11.129], [-4.646, 5.598, 11.141], [-7.762, 5.614, 11.133], [-1.559, 5.6, 11.157], [-1.547, 2.516, 11.186], [1.515, 2.507, 11.195], [-4.63, 7.468, 11.197], [-1.53, 7.498, 11.209], [1.544, 5.583, 13.16], [-7.725, 5.528, 13.207], [-4.644, 5.554, 13.229], [-1.591, 5.586, 13.232], [-6.2, 8.167, 13.403], [-3.111, 8.194, 13.485], [-3.132, 2.904, 13.596], [-0.041, 2.804, 13.608], [-6.198, 6.367, 14.433], [-3.098, 6.386, 14.478], [-1.53, 3.96, 14.52], [1.553, 4.002, 14.526], [-6.13, 9.761, 15.661], [-1.472, 7.234, 15.688], [-6.208, 4.682, 15.669], [-4.678, 7.229, 15.668], [0.017, 4.796, 15.69], [-1.539, 2.286, 15.81], [-7.712, 7.239, 15.718], [-3.062, 4.761, 15.759], [0.03, 1.466, 16.942], [-4.653, 3.95, 16.918], [-4.646, 8.901, 16.925], [0.018, 6.424, 16.988], [-6.231, 8.11, 18.089], [-1.585, 5.617, 18.102], [0.039, 3.183, 18.107], [-4.629, 5.659, 18.11], [1.591, 5.659, 18.161], [-3.088, 8.157, 18.14], [-7.791, 5.613, 18.151], [-3.135, 3.145, 18.162], [-6.189, 6.426, 19.304], [-1.523, 3.942, 19.314], [1.574, 3.948, 19.344], [-3.097, 6.443, 19.336], [-6.15, 9.732, 20.497], [-1.497, 7.238, 20.507], [-6.199, 4.722, 20.504], [-1.546, 2.24, 20.514], [-4.648, 7.212, 20.544], [0.017, 4.72, 20.555], [-7.705, 7.237, 20.553], [-3.04, 4.757, 20.563], [0.007, 1.472, 21.718], [-4.64, 3.951, 21.709], [-4.632, 8.916, 21.741], [0.02, 6.427, 21.75], [-6.242, 8.119, 22.894], [-1.582, 5.613, 22.906], [0.013, 3.183, 22.918], [-4.627, 5.659, 22.897], [1.582, 5.659, 22.947], [-3.068, 8.154, 22.948], [-7.797, 5.621, 22.95], [-3.127, 3.14, 22.965], [-6.195, 6.427, 24.069], [-1.543, 3.927, 24.131], [1.556, 3.948, 24.133], [-3.082, 6.439, 24.113]]}, "structure_relaxed_in_r2scan": {"lattice_angstrom": [[3.106, 4.974, 0.0], [-9.318, 4.974, 0.0], [4.666, -2.479, 41.067]], "species": ["Mo", "Mo", "Mo", "Mo", "Mo", "Mo", "Mo", "Mo", "C", "C", "C", "C", "Mo", "Mo", "Mo", "Mo", "Mo", "Mo", "Mo", "Mo", "Al", "Al", "Al", "Al", "N", "N", "N", "N", "N", "N", "N", "Al", "Al", "Al", "N", "Al", "Al", "Al", "N", "N", "N", "Al", "N", "Al", "N", "N", "N", "N", "Al", "Al", "Al", "Al", "Al", "N", "Al", "N", "Al", "N", "Al", "N", "Al", "N", "Al", "N", "Al", "N", "Al", "N", "Al", "N", "Al", "N", "Al", "N", "Al", "N", "Al", "N", "Al", "N", "Al", "N", "Al", "N", "Al", "N", "Al", "N", "Al", "N", "Al", "N", "Al", "N", "Al", "N", "Al", "N", "Al", "N", "Al", "N", "Al", "N", "Al", "N", "Al", "N", "Al", "N", "Al", "N", "Al", "N", "Al", "N", "Al", "N", "Al", "N", "Al", "N", "Al", "N", "Al", "N", "Al", "N", "Al", "N", "Al", "N", "Al", "Al", "Al", "Al", "N", "N", "N", "N", "N", "Al", "N", "Al", "N", "N", "Al", "Al", "Al", "N", "Al", "Al", "Al", "N", "N", "N", "N", "N", "N", "N", "Al", "Al", "Al", "Al", "Mo", "Mo", "Mo", "Mo", "Mo", "Mo", "Mo", "Mo", "C", "C", "C", "C", "Mo", "Mo", "Mo", "Mo", "Mo", "Mo", "Mo", "Mo", "C", "C", "C", "C", "Mo", "Mo", "Mo", "Mo", "Mo", "Mo", "Mo", "Mo", "C", "C", "C", "C", "Mo", "Mo", "Mo", "Mo", "Mo", "Mo", "Mo", "Mo", "C", "C", "C", "C", "Mo", "Mo", "Mo", "Mo", "Mo", "Mo", "Mo", "Mo", "C", "C", "C", "C"], "cartesian_positions_angstrom": [[-0.056, 4.767, -15.814], [-1.514, 7.256, -15.765], [-1.56, 2.276, -15.735], [-6.158, 9.714, -15.738], [-6.232, 4.712, -15.68], [-3.096, 4.75, -15.706], [-7.72, 7.289, -15.709], [-4.677, 7.195, -15.673], [-0.035, 1.507, -14.535], [0.009, 6.436, -14.527], [-4.673, 3.873, -14.426], [-4.666, 8.846, -14.39], [1.524, 5.291, -13.642], [-1.604, 5.41, -13.634], [-4.648, 5.759, -13.536], [-7.688, 5.751, -13.488], [-3.106, 8.006, -13.268], [-3.114, 3.078, -13.266], [-6.216, 8.022, -13.199], [-0.032, 3.094, -13.19], [-3.074, 4.998, -11.217], [-6.195, 4.992, -11.204], [3.061, 5.032, -11.213], [0.026, 5.007, -11.206], [-3.115, 3.113, -11.16], [-3.094, 8.095, -11.151], [-6.2, 8.115, -11.138], [-0.026, 3.109, -11.133], [-7.767, 5.608, -10.346], [-4.64, 5.604, -10.332], [-1.536, 5.591, -10.306], [-7.766, 7.492, -10.325], [-4.644, 7.488, -10.328], [-1.55, 7.471, -10.328], [1.543, 5.596, -10.259], [-1.575, 2.5, -10.307], [-7.766, 4.986, -8.526], [-4.651, 4.982, -8.524], [-4.656, 8.066, -8.523], [1.551, 3.082, -8.514], [-4.656, 3.089, -8.522], [-1.549, 4.981, -8.51], [-1.557, 3.09, -8.507], [1.55, 4.976, -8.489], [-6.209, 5.574, -7.639], [0.006, 0.598, -7.621], [-3.106, 5.578, -7.628], [-0.003, 5.574, -7.611], [-6.209, 7.475, -7.627], [-3.104, 7.478, -7.627], [-0.002, 2.498, -7.62], [-3.108, 2.5, -7.618], [-3.106, 4.988, -5.828], [-3.107, 3.09, -5.826], [-0.002, 4.984, -5.82], [0.0, 3.086, -5.827], [-6.212, 4.988, -5.832], [-3.106, 8.063, -5.832], [0.002, 0.011, -5.824], [-6.211, 8.059, -5.831], [-4.659, 2.501, -4.931], [-1.553, 5.576, -4.931], [-1.553, 2.501, -4.931], [1.553, 5.576, -4.931], [-4.659, 7.475, -4.931], [-4.659, 5.576, -4.931], [1.553, 2.501, -4.931], [-7.765, 5.576, -4.931], [-1.553, 4.988, -3.138], [-1.553, 3.089, -3.138], [1.553, 4.988, -3.138], [1.553, 3.089, -3.138], [-4.659, 4.988, -3.138], [-4.659, 3.089, -3.138], [-7.765, 4.988, -3.138], [-4.659, 8.062, -3.138], [-3.106, 2.501, -2.242], [0.0, 5.576, -2.242], [0.0, 2.501, -2.242], [0.0, 0.602, -2.242], [-3.106, 7.475, -2.242], [-3.106, 5.576, -2.242], [-6.212, 7.475, -2.242], [-6.212, 5.576, -2.242], [0.0, 4.988, -0.448], [0.0, 3.089, -0.448], [0.0, 0.014, -0.448], [-6.212, 8.062, -0.448], [-3.106, 4.988, -0.448], [-3.106, 3.089, -0.448], [-6.212, 4.988, -0.448], [-3.106, 8.062, -0.448], [-1.553, 2.501, 0.448], [1.553, 5.576, 0.448], [1.553, 2.501, 0.448], [-7.765, 5.576, 0.448], [-4.659, 2.501, 0.448], [-1.553, 5.576, 0.448], [-4.659, 7.475, 0.448], [-4.659, 5.576, 0.448], [1.553, 4.988, 2.242], [1.553, 3.089, 2.242], [-7.765, 4.988, 2.242], [-4.659, 8.062, 2.242], [-1.553, 4.988, 2.242], [-1.553, 3.089, 2.242], [-4.659, 4.988, 2.242], [-4.659, 3.089, 2.242], [0.0, 2.501, 3.138], [0.0, 0.602, 3.138], [-6.212, 7.475, 3.138], [-6.212, 5.576, 3.138], [-3.106, 2.501, 3.138], [0.0, 5.576, 3.138], [-3.106, 7.475, 3.138], [-3.106, 5.576, 3.138], [0.0, 0.014, 4.931], [-6.212, 8.062, 4.931], [-6.212, 4.988, 4.931], [-3.106, 8.062, 4.931], [0.0, 4.988, 4.931], [0.0, 3.089, 4.931], [-3.106, 4.988, 4.931], [-3.106, 3.089, 4.931], [1.555, 2.499, 5.825], [-7.764, 5.574, 5.83], [-4.658, 7.476, 5.833], [-4.659, 5.577, 5.831], [-1.554, 2.499, 5.821], [1.553, 5.574, 5.826], [-4.659, 2.503, 5.828], [-1.554, 5.578, 5.825], [-1.555, 4.99, 7.617], [1.551, 4.988, 7.62], [-4.656, 4.995, 7.626], [-7.761, 4.991, 7.627], [-1.556, 3.091, 7.611], [-4.658, 3.095, 7.628], [1.56, 3.088, 7.622], [-4.655, 8.064, 7.639], [-0.004, 5.58, 8.507], [-0.002, 2.493, 8.489], [-3.102, 5.579, 8.522], [-3.101, 2.498, 8.509], [-0.001, 0.598, 8.514], [-6.209, 5.582, 8.523], [-3.097, 7.472, 8.524], [-6.212, 7.476, 8.527], [-0.021, 4.992, 10.307], [-0.008, 3.114, 10.258], [-3.101, 4.99, 10.328], [-6.196, 5.007, 10.328], [-6.212, 9.984, 10.325], [-3.088, 3.11, 10.306], [-3.086, 8.096, 10.332], [-6.212, 8.1, 10.346], [1.529, 5.602, 11.133], [-4.645, 5.613, 11.151], [-7.752, 5.633, 11.138], [-1.56, 5.605, 11.16], [-1.526, 2.526, 11.206], [1.509, 2.55, 11.213], [-4.64, 7.482, 11.203], [-1.52, 7.489, 11.216], [1.524, 5.588, 13.189], [-7.766, 5.542, 13.199], [-4.656, 5.526, 13.268], [-1.558, 5.572, 13.266], [-6.134, 8.244, 13.485], [-3.091, 8.252, 13.533], [-3.154, 2.929, 13.633], [-0.025, 2.811, 13.641], [-6.215, 6.366, 14.39], [-3.116, 6.367, 14.426], [-1.54, 3.957, 14.526], [1.522, 4.001, 14.534], [-6.163, 9.783, 15.708], [-1.538, 7.244, 15.705], [-6.225, 4.715, 15.672], [-4.675, 7.207, 15.679], [-0.002, 4.77, 15.734], [-1.604, 2.288, 15.814], [-7.706, 7.235, 15.737], [-3.062, 4.777, 15.764], [0.009, 1.473, 16.945], [-4.672, 3.952, 16.926], [-4.671, 8.91, 16.91], [-0.018, 6.419, 16.991], [-6.256, 8.078, 18.076], [-1.612, 5.605, 18.1], [0.043, 3.18, 18.099], [-4.615, 5.651, 18.112], [1.583, 5.645, 18.15], [-3.122, 8.131, 18.119], [-7.82, 5.613, 18.155], [-3.167, 3.139, 18.167], [-6.202, 6.416, 19.314], [-1.533, 3.93, 19.318], [1.556, 3.936, 19.355], [-3.113, 6.433, 19.356], [-6.146, 9.719, 20.486], [-1.479, 7.229, 20.496], [-6.235, 4.704, 20.501], [-1.572, 2.217, 20.51], [-4.678, 7.19, 20.556], [-0.024, 4.704, 20.566], [-7.69, 7.229, 20.57], [-3.04, 4.746, 20.58], [-0.006, 1.46, 21.71], [-4.655, 3.936, 21.712], [-4.638, 8.904, 21.748], [0.011, 6.417, 21.752], [-6.271, 8.113, 22.9], [-1.607, 5.614, 22.911], [-0.014, 3.158, 22.947], [-4.627, 5.646, 22.916], [1.597, 5.652, 22.954], [-3.062, 8.153, 22.967], [-7.823, 5.605, 22.966], [-3.149, 3.105, 22.99], [-6.228, 6.419, 24.075], [-1.563, 3.936, 24.156], [1.541, 3.952, 24.141], [-3.096, 6.447, 24.121]]}}, {"contact_face": "(001)", "contact_strains_percent": [5.3, 2.7], "area_angstrom2": 30.9, "formula": "C12Al36Mo28N36", "electron_barrier_eV": 3.0, "hole_barrier_eV": 2.61, "interface_energy_J_per_m2": 2.45, "k_mesh": [6, 4, 1], "largest_force_eV_per_angstrom": 0.069, "relaxation_settled": true, "thickest_mixed_layer_angstrom": 0.0, "contact_atoms": 40, "contact_atoms_over_3.6_angstrom_from_the_semiconductors": 30, "structure_from_the_learned_potential": {"lattice_angstrom": [[0.0, 4.974, 0.0], [-6.212, 0.0, 0.0], [-3.085, 0.016, 41.925]], "species": ["Mo", "Mo", "C", "C", "Mo", "Mo", "Mo", "Mo", "Al", "Al", "N", "N", "N", "N", "Al", "Al", "Al", "Al", "N", "N", "N", "N", "Al", "Al", "Al", "N", "Al", "N", "Al", "N", "Al", "N", "Al", "N", "Al", "N", "Al", "N", "Al", "N", "Al", "N", "Al", "N", "Al", "N", "Al", "N", "Al", "N", "Al", "N", "Al", "N", "Al", "N", "Al", "N", "Al", "N", "Al", "N", "Al", "N", "Al", "Al", "N", "N", "N", "N", "Al", "Al", "Al", "Al", "N", "N", "N", "N", "Al", "Al", "Mo", "Mo", "Mo", "Mo", "C", "C", "Mo", "Mo", "Mo", "Mo", "C", "C", "Mo", "Mo", "Mo", "Mo", "C", "C", "Mo", "Mo", "Mo", "Mo", "C", "C", "Mo", "Mo", "Mo", "Mo", "C", "C", "Mo", "Mo"], "cartesian_positions_angstrom": [[-1.562, 2.887, -15.538], [-4.675, 2.855, -15.537], [-3.132, 4.078, -14.66], [-0.027, 1.631, -14.671], [-4.688, 0.388, -13.886], [-1.605, 0.405, -13.882], [-3.1, 2.633, -13.151], [0.005, 3.029, -13.135], [-3.108, 0.06, -11.292], [-0.001, 0.082, -11.272], [-3.106, 3.119, -11.171], [-0.002, 3.129, -11.149], [-4.658, 0.613, -10.335], [-1.557, 0.613, -10.337], [-4.654, 2.502, -10.3], [-1.56, 2.502, -10.3], [-1.554, 4.981, -8.516], [-4.66, 4.981, -8.515], [-4.659, 3.084, -8.521], [-1.555, 3.084, -8.521], [-0.001, 0.599, -7.632], [-3.107, 0.599, -7.631], [-0.001, 2.497, -7.614], [-3.107, 2.497, -7.612], [0.0, 0.014, -5.824], [-0.0, 3.088, -5.834], [-3.106, 0.014, -5.824], [-3.106, 3.089, -5.832], [-1.553, 2.501, -4.931], [-1.553, 0.602, -4.931], [-4.659, 2.501, -4.931], [-4.659, 0.602, -4.931], [-4.659, 0.014, -3.138], [-4.659, 3.089, -3.138], [-1.553, 0.014, -3.138], [-1.553, 3.089, -3.138], [0.0, 2.501, -2.242], [0.0, 0.602, -2.242], [-3.106, 2.501, -2.242], [-3.106, 0.602, -2.242], [-3.106, 0.014, -0.448], [-3.106, 3.089, -0.448], [0.0, 0.014, -0.448], [0.0, 3.089, -0.448], [-4.659, 2.501, 0.448], [-4.659, 0.602, 0.448], [-1.553, 2.501, 0.448], [-1.553, 0.602, 0.448], [-1.553, 0.014, 2.242], [-1.553, 3.089, 2.242], [-4.659, 0.014, 2.242], [-4.659, 3.089, 2.242], [-3.106, 2.501, 3.138], [-3.106, 0.602, 3.138], [0.0, 2.501, 3.138], [0.0, 0.602, 3.138], [0.0, 0.014, 4.931], [0.0, 3.089, 4.931], [-3.106, 0.014, 4.931], [-3.106, 3.089, 4.931], [-1.553, 2.501, 5.824], [-1.553, 0.602, 5.834], [-4.659, 2.502, 5.824], [-4.659, 0.603, 5.832], [-4.658, 4.985, 7.612], [-1.552, 4.985, 7.615], [-4.658, 3.088, 7.631], [-1.552, 3.088, 7.632], [-6.21, 0.6, 8.521], [-3.107, 0.6, 8.521], [-3.105, 2.496, 8.514], [-6.21, 2.496, 8.515], [-3.111, 4.992, 10.301], [-6.204, 4.992, 10.301], [-6.206, 3.103, 10.336], [-3.105, 3.103, 10.335], [-1.552, 0.645, 11.149], [-4.658, 0.638, 11.173], [-1.55, 2.572, 11.27], [-4.655, 2.552, 11.293], [-1.564, 0.551, 13.138], [-4.663, 0.153, 13.155], [-6.181, 2.904, 13.891], [-3.097, 2.884, 13.89], [-4.653, 1.604, 14.664], [-1.547, 4.127, 14.676], [-0.01, 0.411, 15.539], [-3.105, 0.384, 15.544], [-4.663, 2.879, 16.345], [-1.556, 2.894, 16.377], [-6.204, 4.121, 17.209], [-3.106, 1.655, 17.212], [-1.551, 0.396, 18.039], [-4.657, 0.403, 18.04], [-3.102, 2.886, 18.887], [-6.21, 2.891, 18.888], [-4.66, 1.649, 19.712], [-1.555, 4.128, 19.715], [-6.208, 0.394, 20.531], [-3.104, 0.41, 20.534], [-4.66, 2.883, 21.399], [-1.551, 2.894, 21.399], [-6.208, 4.137, 22.217], [-3.103, 1.64, 22.218], [-1.551, 0.399, 23.043], [-4.657, 0.405, 23.044], [-3.098, 2.884, 23.892], [-6.207, 2.891, 23.892], [-4.661, 1.634, 24.72], [-1.551, 4.145, 24.72], [-6.202, 0.388, 25.585], [-3.097, 0.416, 25.56]]}, "structure_relaxed_in_r2scan": {"lattice_angstrom": [[0.0, 4.974, 0.0], [-6.212, 0.0, 0.0], [-3.094, 0.004, 41.968]], "species": ["Mo", "Mo", "C", "C", "Mo", "Mo", "Mo", "Mo", "Al", "Al", "N", "N", "N", "N", "Al", "Al", "Al", "Al", "N", "N", "N", "N", "Al", "Al", "Al", "N", "Al", "N", "Al", "N", "Al", "N", "Al", "N", "Al", "N", "Al", "N", "Al", "N", "Al", "N", "Al", "N", "Al", "N", "Al", "N", "Al", "N", "Al", "N", "Al", "N", "Al", "N", "Al", "N", "Al", "N", "Al", "N", "Al", "N", "Al", "Al", "N", "N", "N", "N", "Al", "Al", "Al", "Al", "N", "N", "N", "N", "Al", "Al", "Mo", "Mo", "Mo", "Mo", "C", "C", "Mo", "Mo", "Mo", "Mo", "C", "C", "Mo", "Mo", "Mo", "Mo", "C", "C", "Mo", "Mo", "Mo", "Mo", "C", "C", "Mo", "Mo", "Mo", "Mo", "C", "C", "Mo", "Mo"], "cartesian_positions_angstrom": [[-1.547, 2.922, -15.532], [-4.656, 2.858, -15.53], [-3.119, 4.1, -14.635], [-0.012, 1.662, -14.645], [-4.682, 0.409, -13.88], [-1.601, 0.432, -13.879], [-3.098, 2.626, -13.165], [0.004, 3.156, -13.184], [-3.108, 0.054, -11.301], [-0.004, 0.103, -11.26], [-3.106, 3.101, -11.182], [-0.001, 3.135, -11.166], [-4.657, 0.619, -10.309], [-1.56, 0.62, -10.308], [-4.659, 2.503, -10.319], [-1.555, 2.504, -10.317], [-1.555, 4.986, -8.524], [-4.659, 4.985, -8.524], [-4.658, 3.088, -8.522], [-1.554, 3.089, -8.52], [-0.0, 0.601, -7.623], [-3.107, 0.601, -7.622], [-0.0, 2.5, -7.625], [-3.106, 2.499, -7.624], [-0.0, 0.014, -5.832], [-0.0, 3.089, -5.829], [-3.106, 0.014, -5.831], [-3.106, 3.089, -5.828], [-1.553, 2.501, -4.931], [-1.553, 0.602, -4.931], [-4.659, 2.501, -4.931], [-4.659, 0.602, -4.931], [-4.659, 0.014, -3.138], [-4.659, 3.089, -3.138], [-1.553, 0.014, -3.138], [-1.553, 3.089, -3.138], [0.0, 2.501, -2.242], [0.0, 0.602, -2.242], [-3.106, 2.501, -2.242], [-3.106, 0.602, -2.242], [-3.106, 0.014, -0.448], [-3.106, 3.089, -0.448], [0.0, 0.014, -0.448], [0.0, 3.089, -0.448], [-4.659, 2.501, 0.448], [-4.659, 0.602, 0.448], [-1.553, 2.501, 0.448], [-1.553, 0.602, 0.448], [-1.553, 0.014, 2.242], [-1.553, 3.089, 2.242], [-4.659, 0.014, 2.242], [-4.659, 3.089, 2.242], [-3.106, 2.501, 3.138], [-3.106, 0.602, 3.138], [0.0, 2.501, 3.138], [0.0, 0.602, 3.138], [0.0, 0.014, 4.931], [0.0, 3.089, 4.931], [-3.106, 0.014, 4.931], [-3.106, 3.089, 4.931], [-1.553, 2.501, 5.831], [-1.553, 0.602, 5.829], [-4.659, 2.5, 5.83], [-4.659, 0.602, 5.828], [-4.659, 4.986, 7.624], [-1.554, 4.987, 7.624], [-4.659, 3.088, 7.621], [-1.554, 3.089, 7.622], [-6.212, 0.604, 8.519], [-3.108, 0.603, 8.52], [-3.107, 2.5, 8.523], [-6.211, 2.5, 8.522], [-3.108, 4.992, 10.318], [-6.213, 4.993, 10.316], [-6.207, 3.109, 10.306], [-3.109, 3.108, 10.307], [-1.554, 0.652, 11.163], [-4.661, 0.617, 11.18], [-1.551, 2.593, 11.259], [-4.658, 2.543, 11.299], [-1.562, 0.67, 13.181], [-4.672, 0.142, 13.163], [-6.17, 2.92, 13.876], [-3.09, 2.9, 13.876], [-4.652, 1.617, 14.632], [-1.547, 4.151, 14.642], [-0.012, 0.439, 15.529], [-3.115, 0.374, 15.526], [-4.684, 2.853, 16.346], [-1.575, 2.917, 16.347], [-6.197, 4.122, 17.179], [-3.093, 1.654, 17.181], [-1.54, 0.378, 18.031], [-4.646, 0.422, 18.033], [-3.091, 2.869, 18.875], [-6.2, 2.909, 18.875], [-4.657, 1.647, 19.713], [-1.551, 4.13, 19.713], [-6.195, 0.38, 20.564], [-3.089, 0.422, 20.565], [-4.67, 2.866, 21.4], [-1.564, 2.908, 21.398], [-6.207, 4.133, 22.251], [-3.102, 1.644, 22.251], [-1.562, 0.382, 23.088], [-4.665, 0.423, 23.089], [-3.113, 2.864, 23.933], [-6.219, 2.91, 23.931], [-4.667, 1.636, 24.786], [-1.56, 4.141, 24.783], [-6.18, 0.366, 25.618], [-3.077, 0.43, 25.617]]}}, {"contact_face": "(100)", "contact_strains_percent": [2.7, -4.5], "area_angstrom2": 30.9, "formula": "C10Al36Mo24N36", "electron_barrier_eV": 2.76, "hole_barrier_eV": 2.85, "interface_energy_J_per_m2": 2.77, "k_mesh": [6, 4, 1], "largest_force_eV_per_angstrom": 0.107, "relaxation_settled": true, "thickest_mixed_layer_angstrom": 0.0, "contact_atoms": 34, "contact_atoms_over_3.6_angstrom_from_the_semiconductors": 24, "structure_from_the_learned_potential": {"lattice_angstrom": [[0.0, 4.974, 0.0], [-6.212, 0.0, 0.0], [-3.075, 1.725, 38.517]], "species": ["Mo", "Mo", "Mo", "Mo", "C", "C", "Mo", "Mo", "Mo", "Mo", "Al", "Al", "N", "N", "N", "Al", "N", "Al", "Al", "N", "N", "Al", "N", "N", "Al", "Al", "Al", "N", "Al", "N", "Al", "N", "Al", "N", "Al", "N", "Al", "N", "Al", "N", "Al", "N", "Al", "N", "Al", "N", "Al", "N", "Al", "N", "Al", "N", "Al", "N", "Al", "N", "Al", "N", "Al", "N", "Al", "N", "Al", "N", "Al", "N", "Al", "Al", "N", "N", "N", "Al", "N", "Al", "Al", "N", "Al", "N", "N", "N", "Al", "Al", "Mo", "Mo", "Mo", "Mo", "C", "C", "Mo", "Mo", "Mo", "Mo", "C", "C", "Mo", "Mo", "Mo", "Mo", "C", "C", "Mo", "Mo", "Mo", "Mo", "C", "C"], "cartesian_positions_angstrom": [[-0.022, 1.466, -15.672], [-1.584, 3.953, -15.646], [-4.619, 3.904, -15.625], [-3.129, 1.438, -15.607], [-6.192, 4.724, -14.506], [-1.565, 2.321, -14.401], [-4.638, 0.743, -13.457], [-1.515, 0.594, -13.337], [-3.142, 3.093, -13.212], [-6.172, 3.091, -13.207], [-3.147, 4.97, -11.181], [-6.173, 4.974, -11.16], [-3.117, 3.11, -11.128], [-6.202, 3.114, -11.112], [-1.558, 0.614, -10.385], [-1.555, 2.505, -10.328], [-4.658, 0.626, -10.295], [-4.658, 2.502, -10.299], [-1.555, 4.972, -8.516], [-1.556, 3.081, -8.532], [-4.659, 3.084, -8.508], [-4.658, 4.972, -8.483], [-0.009, 0.598, -7.636], [-3.1, 0.599, -7.634], [-0.004, 2.499, -7.617], [-3.103, 2.5, -7.614], [-0.002, 0.012, -5.819], [-0.001, 3.088, -5.835], [-3.103, 0.013, -5.818], [-3.105, 3.089, -5.834], [-1.553, 2.501, -4.931], [-1.553, 0.602, -4.931], [-4.659, 2.501, -4.931], [-4.659, 0.602, -4.931], [-4.659, 0.014, -3.138], [-4.659, 3.089, -3.138], [-1.553, 0.014, -3.138], [-1.553, 3.089, -3.138], [0.0, 2.501, -2.242], [0.0, 0.602, -2.242], [-3.106, 2.501, -2.242], [-3.106, 0.602, -2.242], [-3.106, 0.014, -0.448], [-3.106, 3.089, -0.448], [0.0, 0.014, -0.448], [0.0, 3.089, -0.448], [-4.659, 2.501, 0.448], [-4.659, 0.602, 0.448], [-1.553, 2.501, 0.448], [-1.553, 0.602, 0.448], [-1.553, 0.014, 2.242], [-1.553, 3.089, 2.242], [-4.659, 0.014, 2.242], [-4.659, 3.089, 2.242], [-3.106, 2.501, 3.138], [-3.106, 0.602, 3.138], [0.0, 2.501, 3.138], [0.0, 0.602, 3.138], [0.0, 0.014, 4.931], [0.0, 3.089, 4.931], [-3.106, 0.014, 4.931], [-3.106, 3.089, 4.931], [-1.555, 2.5, 5.82], [-1.554, 0.602, 5.834], [-4.656, 2.5, 5.819], [-4.658, 0.602, 5.834], [-4.656, 4.988, 7.614], [-1.554, 4.987, 7.615], [-4.652, 3.087, 7.634], [-1.558, 3.087, 7.635], [0.001, 0.596, 8.511], [-6.21, 2.485, 8.488], [-3.105, 0.599, 8.528], [-3.105, 2.49, 8.513], [-6.208, 4.984, 10.302], [-6.21, 3.104, 10.303], [-3.107, 4.998, 10.322], [-3.105, 3.112, 10.376], [-1.543, 0.622, 11.121], [-4.667, 0.628, 11.123], [-1.523, 2.488, 11.169], [-4.687, 2.488, 11.178], [-1.534, 0.589, 13.194], [-4.657, 0.622, 13.213], [-3.128, 3.165, 13.333], [-0.053, 3.032, 13.499], [-3.084, 1.433, 14.404], [-4.675, 3.991, 14.502], [-1.521, 2.31, 15.604], [-6.236, 4.823, 15.649], [-3.075, 4.765, 15.67], [-4.628, 2.282, 15.679], [-6.2, 1.498, 16.872], [-1.534, 3.965, 16.874], [-3.102, 3.17, 18.056], [-4.628, 0.684, 18.055], [-6.197, 3.166, 18.068], [-1.512, 0.668, 18.088], [-3.088, 1.494, 19.259], [-4.637, 3.983, 19.27], [-6.211, 4.806, 20.443], [-1.528, 2.31, 20.461], [-4.616, 2.308, 20.478], [-3.089, 4.791, 20.474], [-6.192, 1.509, 21.646], [-1.523, 3.978, 21.66]]}, "structure_relaxed_in_r2scan": {"lattice_angstrom": [[0.0, 4.974, 0.0], [-6.212, 0.0, 0.0], [-3.143, 1.656, 38.628]], "species": ["Mo", "Mo", "Mo", "Mo", "C", "C", "Mo", "Mo", "Mo", "Mo", "Al", "Al", "N", "N", "N", "Al", "N", "Al", "Al", "N", "N", "Al", "N", "N", "Al", "Al", "Al", "N", "Al", "N", "Al", "N", "Al", "N", "Al", "N", "Al", "N", "Al", "N", "Al", "N", "Al", "N", "Al", "N", "Al", "N", "Al", "N", "Al", "N", "Al", "N", "Al", "N", "Al", "N", "Al", "N", "Al", "N", "Al", "N", "Al", "N", "Al", "Al", "N", "N", "N", "Al", "N", "Al", "Al", "N", "Al", "N", "N", "N", "Al", "Al", "Mo", "Mo", "Mo", "Mo", "C", "C", "Mo", "Mo", "Mo", "Mo", "C", "C", "Mo", "Mo", "Mo", "Mo", "C", "C", "Mo", "Mo", "Mo", "Mo", "C", "C"], "cartesian_positions_angstrom": [[0.006, 1.471, -15.756], [-1.518, 3.937, -15.731], [-4.574, 3.933, -15.684], [-3.047, 1.493, -15.726], [-6.148, 4.739, -14.529], [-1.522, 2.347, -14.41], [-4.544, 0.726, -13.581], [-1.674, 0.501, -13.547], [-3.111, 3.143, -13.272], [-6.149, 3.11, -13.262], [-3.118, 4.994, -11.178], [-6.222, 5.02, -11.221], [-3.107, 3.113, -11.159], [-6.207, 3.124, -11.172], [-1.556, 0.629, -10.301], [-1.552, 2.514, -10.329], [-4.673, 0.629, -10.307], [-4.659, 2.51, -10.33], [-1.553, 4.983, -8.508], [-1.552, 3.091, -8.523], [-4.661, 3.091, -8.522], [-4.665, 4.984, -8.51], [-0.002, 0.603, -7.62], [-3.109, 0.602, -7.625], [-0.001, 2.502, -7.625], [-3.107, 2.502, -7.627], [-0.0, 0.013, -5.825], [0.0, 3.089, -5.83], [-3.106, 0.013, -5.827], [-3.106, 3.088, -5.832], [-1.553, 2.501, -4.931], [-1.553, 0.602, -4.931], [-4.659, 2.501, -4.931], [-4.659, 0.602, -4.931], [-4.659, 0.014, -3.138], [-4.659, 3.089, -3.138], [-1.553, 0.014, -3.138], [-1.553, 3.089, -3.138], [0.0, 2.501, -2.242], [0.0, 0.602, -2.242], [-3.106, 2.501, -2.242], [-3.106, 0.602, -2.242], [-3.106, 0.014, -0.448], [-3.106, 3.089, -0.448], [0.0, 0.014, -0.448], [0.0, 3.089, -0.448], [-4.659, 2.501, 0.448], [-4.659, 0.602, 0.448], [-1.553, 2.501, 0.448], [-1.553, 0.602, 0.448], [-1.553, 0.014, 2.242], [-1.553, 3.089, 2.242], [-4.659, 0.014, 2.242], [-4.659, 3.089, 2.242], [-3.106, 2.501, 3.138], [-3.106, 0.602, 3.138], [0.0, 2.501, 3.138], [0.0, 0.602, 3.138], [0.0, 0.014, 4.931], [0.0, 3.089, 4.931], [-3.106, 0.014, 4.931], [-3.106, 3.089, 4.931], [-1.553, 2.502, 5.828], [-1.553, 0.604, 5.832], [-4.658, 2.501, 5.825], [-4.658, 0.604, 5.83], [-4.656, 4.994, 7.624], [-1.552, 4.995, 7.628], [-4.654, 3.096, 7.619], [-1.551, 3.095, 7.624], [0.004, 0.61, 8.52], [-6.205, 2.503, 8.506], [-3.106, 0.612, 8.527], [-3.105, 2.505, 8.513], [-6.208, 5.004, 10.327], [-6.196, 3.124, 10.294], [-3.104, 5.012, 10.335], [-3.105, 3.128, 10.312], [-1.546, 0.648, 11.153], [-4.662, 0.65, 11.178], [-1.534, 2.526, 11.188], [-4.659, 2.54, 11.217], [-1.531, 0.528, 13.251], [-4.669, 0.618, 13.264], [-2.964, 3.218, 13.505], [-0.15, 3.08, 13.604], [-3.105, 1.401, 14.426], [-4.684, 3.968, 14.507], [-1.576, 2.258, 15.706], [-6.244, 4.79, 15.704], [-3.115, 4.787, 15.739], [-4.637, 2.286, 15.746], [-6.207, 1.454, 16.926], [-1.554, 3.939, 16.926], [-3.154, 3.111, 18.061], [-4.628, 0.62, 18.082], [-6.228, 3.118, 18.115], [-1.525, 0.619, 18.143], [-3.105, 1.464, 19.312], [-4.66, 3.942, 19.313], [-6.24, 4.789, 20.481], [-1.533, 2.285, 20.503], [-4.61, 2.296, 20.561], [-3.131, 4.777, 20.537], [-6.218, 1.469, 21.698], [-1.56, 3.955, 21.698]]}}, {"contact_face": "(010)", "contact_strains_percent": [-1.4, -4.5], "area_angstrom2": 46.3, "formula": "C24Al54Mo48N54", "electron_barrier_eV": 2.31, "hole_barrier_eV": 3.29, "interface_energy_J_per_m2": 3.17, "k_mesh": [6, 4, 1], "largest_force_eV_per_angstrom": 0.075, "relaxation_settled": true, "thickest_mixed_layer_angstrom": 0.0, "contact_atoms": 72, "contact_atoms_over_3.6_angstrom_from_the_semiconductors": 58, "structure_from_the_learned_potential": {"lattice_angstrom": [[0.0, 4.974, 0.0], [-9.318, 0.0, 0.0], [-0.007, 0.007, 43.408]], "species": ["C", "C", "Mo", "Mo", "Mo", "Mo", "Mo", "Mo", "Mo", "Mo", "C", "C", "Mo", "Mo", "Mo", "Mo", "C", "C", "N", "N", "Al", "Al", "Al", "N", "N", "Al", "Al", "N", "Al", "N", "N", "N", "Al", "Al", "N", "Al", "N", "N", "N", "Al", "Al", "Al", "Al", "N", "Al", "N", "Al", "N", "Al", "N", "Al", "N", "Al", "N", "Al", "N", "Al", "N", "Al", "N", "Al", "N", "Al", "N", "Al", "N", "Al", "N", "Al", "N", "Al", "N", "Al", "N", "Al", "N", "Al", "N", "Al", "N", "Al", "N", "Al", "N", "Al", "N", "Al", "N", "Al", "N", "Al", "N", "Al", "N", "Al", "N", "Al", "N", "Al", "N", "Al", "N", "Al", "Al", "N", "Al", "N", "N", "Al", "N", "Al", "Al", "N", "N", "N", "Al", "N", "Al", "Al", "N", "N", "Al", "Al", "Al", "N", "N", "C", "C", "Mo", "Mo", "Mo", "Mo", "C", "C", "Mo", "Mo", "Mo", "Mo", "Mo", "Mo", "Mo", "Mo", "C", "C", "Mo", "Mo", "Mo", "Mo", "C", "C", "Mo", "Mo", "C", "C", "Mo", "Mo", "Mo", "Mo", "Mo", "Mo", "C", "C", "C", "C", "Mo", "Mo", "Mo", "Mo", "Mo", "Mo", "Mo", "Mo", "C", "C", "Mo", "Mo", "C", "C", "Mo", "Mo"], "cartesian_positions_angstrom": [[-7.335, 0.194, -16.261], [-2.69, 0.202, -16.249], [-6.18, 3.485, -16.261], [-8.526, 1.864, -16.236], [-3.879, 1.861, -16.216], [-1.504, 3.516, -16.202], [-8.539, 4.378, -14.738], [-3.899, 4.391, -14.717], [-1.497, 0.991, -14.698], [-6.165, 0.958, -14.692], [-2.691, 2.696, -14.659], [-7.346, 2.667, -14.667], [-8.676, 1.964, -13.231], [-3.912, 1.881, -13.207], [-6.045, 3.379, -13.217], [-1.482, 3.491, -13.148], [-0.344, 0.217, -13.111], [-5.009, 0.17, -12.991], [-3.082, 3.053, -11.369], [-0.041, 3.019, -11.318], [-3.169, 4.973, -11.252], [-0.028, 4.936, -11.177], [-6.119, 0.076, -11.142], [-6.2, 3.169, -11.115], [-7.756, 0.618, -10.378], [-7.77, 2.52, -10.341], [-1.574, 2.423, -10.339], [-1.596, 0.544, -10.317], [-4.632, 2.529, -10.296], [-4.617, 0.638, -10.218], [-1.561, 3.059, -8.568], [-7.781, 3.088, -8.558], [-7.764, 4.984, -8.514], [-1.57, 4.957, -8.503], [-4.64, 3.096, -8.518], [-4.644, 4.987, -8.446], [-0.004, 0.59, -7.648], [-6.224, 0.606, -7.626], [-3.092, 0.595, -7.595], [-6.217, 2.504, -7.627], [-0.008, 2.489, -7.632], [-3.097, 2.487, -7.607], [-6.215, 0.014, -5.814], [-6.213, 3.089, -5.846], [-3.102, 0.008, -5.802], [-3.103, 3.087, -5.833], [-0.0, 0.012, -5.824], [-0.002, 3.085, -5.851], [-7.765, 2.501, -4.931], [-7.765, 0.602, -4.931], [-4.659, 2.501, -4.931], [-4.659, 0.602, -4.931], [-1.553, 2.501, -4.931], [-1.553, 0.602, -4.931], [-4.659, 0.014, -3.138], [-4.659, 3.089, -3.138], [-1.553, 0.014, -3.138], [-1.553, 3.089, -3.138], [-7.765, 0.014, -3.138], [-7.765, 3.089, -3.138], [-6.212, 2.501, -2.242], [-6.212, 0.602, -2.242], [-3.106, 2.501, -2.242], [-3.106, 0.602, -2.242], [0.0, 2.501, -2.242], [0.0, 0.602, -2.242], [-3.106, 0.014, -0.448], [-3.106, 3.089, -0.448], [0.0, 0.014, -0.448], [0.0, 3.089, -0.448], [-6.212, 0.014, -0.448], [-6.212, 3.089, -0.448], [-4.659, 2.501, 0.448], [-4.659, 0.602, 0.448], [-1.553, 2.501, 0.448], [-1.553, 0.602, 0.448], [-7.765, 2.501, 0.448], [-7.765, 0.602, 0.448], [-1.553, 0.014, 2.242], [-1.553, 3.089, 2.242], [-7.765, 0.014, 2.242], [-7.765, 3.089, 2.242], [-4.659, 0.014, 2.242], [-4.659, 3.089, 2.242], [-3.106, 2.501, 3.138], [-3.106, 0.602, 3.138], [0.0, 2.501, 3.138], [0.0, 0.602, 3.138], [-6.212, 2.501, 3.138], [-6.212, 0.602, 3.138], [0.0, 0.014, 4.931], [0.0, 3.089, 4.931], [-6.212, 0.014, 4.931], [-6.212, 3.089, 4.931], [-3.106, 0.014, 4.931], [-3.106, 3.089, 4.931], [-1.556, 2.502, 5.814], [-1.555, 0.604, 5.846], [-7.761, 2.496, 5.802], [-7.762, 0.602, 5.833], [-4.659, 2.5, 5.824], [-4.661, 0.599, 5.85], [-7.754, 4.976, 7.606], [-4.665, 4.978, 7.631], [-7.748, 3.084, 7.595], [-1.556, 4.993, 7.628], [-1.563, 3.094, 7.628], [-4.66, 3.079, 7.646], [-9.301, 2.503, 8.448], [-9.297, 0.611, 8.519], [-6.227, 2.473, 8.502], [-3.104, 2.5, 8.514], [-3.121, 0.603, 8.557], [-6.218, 0.574, 8.566], [-9.272, 3.128, 10.221], [-9.287, 5.02, 10.298], [-6.25, 3.033, 10.315], [-6.23, 4.913, 10.337], [-3.112, 5.009, 10.341], [-3.096, 3.106, 10.379], [-1.541, 0.685, 11.113], [-1.457, 2.568, 11.144], [-4.686, 2.45, 11.178], [-7.82, 2.49, 11.252], [-4.7, 0.533, 11.321], [-7.736, 0.569, 11.371], [-0.358, 2.653, 12.997], [-5.014, 2.703, 13.113], [-6.143, 1.002, 13.144], [-1.385, 0.886, 13.208], [-8.573, 4.363, 13.209], [-4.02, 4.448, 13.231], [-2.691, 0.184, 14.665], [-7.353, 0.211, 14.659], [-1.514, 3.449, 14.688], [-6.161, 3.481, 14.699], [-8.558, 1.904, 14.717], [-3.88, 1.891, 14.734], [-6.168, 1.03, 16.202], [-8.547, 4.351, 16.215], [-3.877, 4.354, 16.233], [-1.526, 1.001, 16.26], [-7.353, 2.692, 16.248], [-2.681, 2.685, 16.258], [-8.499, 1.861, 17.806], [-3.846, 1.865, 17.815], [-1.547, 3.498, 17.819], [-6.214, 3.51, 17.81], [-0.356, 0.187, 17.818], [-5.036, 0.204, 17.805], [-8.494, 4.347, 19.354], [-3.844, 4.354, 19.35], [-0.361, 2.68, 19.354], [-5.03, 2.688, 19.351], [-1.547, 1.012, 19.353], [-6.21, 1.019, 19.352], [-8.536, 1.864, 20.934], [-3.877, 1.865, 20.928], [-1.514, 3.503, 20.93], [-6.172, 3.503, 20.933], [-2.697, 0.196, 20.931], [-7.354, 0.197, 20.935], [-2.695, 2.685, 22.472], [-7.356, 2.684, 22.475], [-8.54, 4.352, 22.476], [-3.881, 4.35, 22.47], [-1.513, 1.017, 22.473], [-6.173, 1.016, 22.476], [-8.506, 1.869, 24.055], [-3.838, 1.862, 24.051], [-1.551, 3.506, 24.054], [-6.206, 3.5, 24.052], [-0.372, 0.202, 24.056], [-5.02, 0.194, 24.052], [-8.505, 4.353, 25.59], [-3.84, 4.35, 25.599], [-0.379, 2.694, 25.603], [-5.016, 2.678, 25.59], [-1.558, 1.027, 25.596], [-6.208, 1.015, 25.585]]}, "structure_relaxed_in_r2scan": {"lattice_angstrom": [[0.0, 4.974, 0.0], [-9.318, 0.0, 0.0], [-0.001, 0.0, 43.338]], "species": ["C", "C", "Mo", "Mo", "Mo", "Mo", "Mo", "Mo", "Mo", "Mo", "C", "C", "Mo", "Mo", "Mo", "Mo", "C", "C", "N", "N", "Al", "Al", "Al", "N", "N", "Al", "Al", "N", "Al", "N", "N", "N", "Al", "Al", "N", "Al", "N", "N", "N", "Al", "Al", "Al", "Al", "N", "Al", "N", "Al", "N", "Al", "N", "Al", "N", "Al", "N", "Al", "N", "Al", "N", "Al", "N", "Al", "N", "Al", "N", "Al", "N", "Al", "N", "Al", "N", "Al", "N", "Al", "N", "Al", "N", "Al", "N", "Al", "N", "Al", "N", "Al", "N", "Al", "N", "Al", "N", "Al", "N", "Al", "N", "Al", "N", "Al", "N", "Al", "N", "Al", "N", "Al", "N", "Al", "Al", "N", "Al", "N", "N", "Al", "N", "Al", "Al", "N", "N", "N", "Al", "N", "Al", "Al", "N", "N", "Al", "Al", "Al", "N", "N", "C", "C", "Mo", "Mo", "Mo", "Mo", "C", "C", "Mo", "Mo", "Mo", "Mo", "Mo", "Mo", "Mo", "Mo", "C", "C", "Mo", "Mo", "Mo", "Mo", "C", "C", "Mo", "Mo", "C", "C", "Mo", "Mo", "Mo", "Mo", "Mo", "Mo", "C", "C", "C", "C", "Mo", "Mo", "Mo", "Mo", "Mo", "Mo", "Mo", "Mo", "C", "C", "Mo", "Mo", "C", "C", "Mo", "Mo"], "cartesian_positions_angstrom": [[-7.356, 0.192, -16.287], [-2.68, 0.207, -16.24], [-6.171, 3.493, -16.23], [-8.558, 1.848, -16.21], [-3.891, 1.86, -16.205], [-1.49, 3.531, -16.193], [-8.536, 4.371, -14.749], [-3.933, 4.366, -14.753], [-1.494, 1.025, -14.68], [-6.182, 0.982, -14.75], [-2.689, 2.712, -14.666], [-7.345, 2.667, -14.632], [-8.72, 1.954, -13.27], [-3.936, 1.847, -13.237], [-6.029, 3.35, -13.16], [-1.528, 3.496, -13.127], [-0.368, 0.206, -13.091], [-5.048, 0.151, -12.997], [-3.066, 3.072, -11.367], [-0.048, 3.017, -11.288], [-3.154, 5.014, -11.297], [-0.027, 4.93, -11.167], [-6.113, 0.113, -11.151], [-6.223, 3.193, -11.101], [-7.755, 0.624, -10.361], [-7.793, 2.519, -10.355], [-1.575, 2.43, -10.341], [-1.583, 0.559, -10.292], [-4.619, 2.55, -10.335], [-4.614, 0.662, -10.215], [-1.562, 3.069, -8.548], [-7.781, 3.092, -8.546], [-7.759, 4.991, -8.531], [-1.57, 4.968, -8.512], [-4.637, 3.107, -8.522], [-4.642, 4.999, -8.471], [0.001, 0.594, -7.637], [-6.22, 0.61, -7.62], [-3.094, 0.602, -7.589], [-6.212, 2.511, -7.644], [-0.007, 2.494, -7.636], [-3.1, 2.496, -7.616], [-6.215, 0.017, -5.826], [-6.212, 3.09, -5.841], [-3.103, 0.011, -5.812], [-3.104, 3.089, -5.825], [0.001, 0.013, -5.834], [-0.002, 3.086, -5.839], [-7.765, 2.501, -4.931], [-7.765, 0.602, -4.931], [-4.659, 2.501, -4.931], [-4.659, 0.602, -4.931], [-1.553, 2.501, -4.931], [-1.553, 0.602, -4.931], [-4.659, 0.014, -3.138], [-4.659, 3.089, -3.138], [-1.553, 0.014, -3.138], [-1.553, 3.089, -3.138], [-7.765, 0.014, -3.138], [-7.765, 3.089, -3.138], [-6.212, 2.501, -2.242], [-6.212, 0.602, -2.242], [-3.106, 2.501, -2.242], [-3.106, 0.602, -2.242], [0.0, 2.501, -2.242], [0.0, 0.602, -2.242], [-3.106, 0.014, -0.448], [-3.106, 3.089, -0.448], [0.0, 0.014, -0.448], [0.0, 3.089, -0.448], [-6.212, 0.014, -0.448], [-6.212, 3.089, -0.448], [-4.659, 2.501, 0.448], [-4.659, 0.602, 0.448], [-1.553, 2.501, 0.448], [-1.553, 0.602, 0.448], [-7.765, 2.501, 0.448], [-7.765, 0.602, 0.448], [-1.553, 0.014, 2.242], [-1.553, 3.089, 2.242], [-7.765, 0.014, 2.242], [-7.765, 3.089, 2.242], [-4.659, 0.014, 2.242], [-4.659, 3.089, 2.242], [-3.106, 2.501, 3.138], [-3.106, 0.602, 3.138], [0.0, 2.501, 3.138], [0.0, 0.602, 3.138], [-6.212, 2.501, 3.138], [-6.212, 0.602, 3.138], [0.0, 0.014, 4.931], [0.0, 3.089, 4.931], [-6.212, 0.014, 4.931], [-6.212, 3.089, 4.931], [-3.106, 0.014, 4.931], [-3.106, 3.089, 4.931], [-1.556, 2.504, 5.827], [-1.554, 0.603, 5.842], [-7.762, 2.498, 5.813], [-7.763, 0.602, 5.826], [-4.658, 2.5, 5.835], [-4.661, 0.599, 5.84], [-7.759, 4.982, 7.617], [-4.666, 4.982, 7.638], [-7.753, 3.089, 7.59], [-1.553, 4.998, 7.645], [-1.561, 3.096, 7.622], [-4.658, 3.081, 7.638], [-9.301, 2.512, 8.472], [-9.296, 0.62, 8.524], [-6.229, 2.482, 8.514], [-3.101, 2.504, 8.533], [-3.122, 0.605, 8.549], [-6.221, 0.583, 8.55], [-9.274, 3.149, 10.218], [-9.279, 5.038, 10.338], [-6.242, 3.047, 10.294], [-6.235, 4.918, 10.343], [-3.134, 5.006, 10.358], [-3.096, 3.111, 10.363], [-1.565, 0.706, 11.104], [-1.455, 2.6, 11.153], [-4.687, 2.443, 11.17], [-7.813, 2.529, 11.3], [-4.708, 0.531, 11.291], [-7.725, 0.586, 11.37], [-0.393, 2.64, 13.002], [-5.029, 2.693, 13.095], [-6.188, 1.01, 13.131], [-1.371, 0.864, 13.164], [-8.596, 4.334, 13.242], [-4.063, 4.442, 13.274], [-2.688, 0.181, 14.637], [-7.35, 0.226, 14.671], [-1.524, 3.47, 14.757], [-6.154, 3.513, 14.685], [-8.593, 1.88, 14.758], [-3.879, 1.885, 14.755], [-6.15, 1.045, 16.198], [-8.551, 4.348, 16.21], [-3.901, 4.335, 16.215], [-1.514, 1.007, 16.236], [-7.341, 2.694, 16.245], [-2.699, 2.679, 16.292], [-8.5, 1.853, 17.791], [-3.849, 1.854, 17.824], [-1.55, 3.51, 17.823], [-6.23, 3.525, 17.814], [-0.36, 0.19, 17.818], [-5.038, 0.201, 17.813], [-8.487, 4.334, 19.33], [-3.839, 4.34, 19.335], [-0.359, 2.681, 19.334], [-5.034, 2.689, 19.334], [-1.558, 1.032, 19.333], [-6.232, 1.039, 19.331], [-8.556, 1.855, 20.927], [-3.887, 1.862, 20.912], [-1.509, 3.516, 20.915], [-6.165, 3.515, 20.916], [-2.698, 0.2, 20.911], [-7.359, 0.201, 20.912], [-2.7, 2.687, 22.432], [-7.357, 2.687, 22.434], [-8.546, 4.349, 22.433], [-3.897, 4.342, 22.417], [-1.507, 1.028, 22.428], [-6.168, 1.03, 22.43], [-8.497, 1.853, 24.01], [-3.828, 1.847, 24.014], [-1.573, 3.525, 24.014], [-6.217, 3.519, 24.012], [-0.375, 0.202, 24.01], [-5.018, 0.194, 24.01], [-8.508, 4.34, 25.52], [-3.841, 4.339, 25.553], [-0.379, 2.688, 25.532], [-5.019, 2.676, 25.526], [-1.572, 1.038, 25.53], [-6.208, 1.022, 25.521]]}}], "notes_on_the_results": {"notes": ["the search could add or remove atoms at the chemical potentials given, as if from a reservoir, and the interface energy includes what that gained; had the two crystals been their only source, with pure elements left over, the same cells would give 2.90 J/m², or less if those elements reacted in turn"]}, "run_times": ["structure search with the learned potential PET-MAD, 4 runs (106 to 224 atoms): 492 to 900 s each on 16 vCPUs (AMD EPYC).", "r²SCAN relaxation in our DFT code, 4 runs (106 to 224 atoms): 174 to 592 s each on 16 vCPUs (Intel Xeon).", "r²SCAN single point in our DFT code (224 atoms): 1,642 s on 16 vCPUs (Intel Xeon).", "r²SCAN single point in our DFT code, 3 runs (106 to 180 atoms): 124 to 268 s each on 16 vCPUs (Intel Xeon)."]}